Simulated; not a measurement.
{"formula": "Li3NbO4", "space_group": "Pmn2_1", "property": "Seebeck coefficient against doping and temperature", "of": {"carriers": "electrons"}, "method": {"name": "Boltzmann equation at a constant relaxation time, on r²SCAN's bands with spin–orbit coupling", "program": "The DFT code and BoltzTraP2 26.3.1", "known_error": "In our only tests with gaps over 1 eV in r²SCAN, on three oxides and TiCoSb, whose gaps reach 2.2 eV, it fell short of all 14 measured coefficients, typically by a third."}, "notes": ["BoltzTraP2 interpolated the bands from 80 k-points that symmetry leaves distinct, and misses further points near the edges by about 2 meV.", "Each mass is that of one parabolic band with as many electrons and the same conductivity or Seebeck coefficient.", "The values without an axis are for grains of all orientations side by side.", "While one sign of carrier conducts, the coefficient depends on how the relaxation time changes with energy, and not on its length. The second set of values has scattering in proportion to the density of states, which in doped crystals missed measurements by more, nearly always falling short, and sometimes had the wrong sign.", "Doping only moves the Fermi level in the static crystal's bands, which is crude at 10²¹ per cm³. Phonon drag and polarons are left out, and whether the crystal can be so doped or so heated isn't calculated.", "The remaining notes are on the crystal's structure and ground state.", "In a wide-gap oxide of Ti, V, Nb, Ta, Mo or W, the gap in r²SCAN is typically 0 to 15% below the measured edge of absorption, by our tests."], "caution": "Some of these results are doubtful; see the notes after them.", "values": {"net_doping_per_cm3": [1e+18, 1e+19, 1e+20, 1e+21], "seebeck_coefficient_microvolt_per_K": {"300 K": [-741, -543, -346, -162], "600 K": [-822, -624, -426, -230], "900 K": [-857, -659, -461, -263]}, "seebeck_coefficient_with_scattering_by_density_of_states_microvolt_per_K": {"300 K": [-676, -478, -282, -104], "600 K": [-767, -569, -371, -176], "900 K": [-819, -622, -423, -227]}, "seebeck_coefficient_by_axis_microvolt_per_K": {"a": {"300 K": [-720, -522, -327, -151], "600 K": [-813, -615, -417, -223], "900 K": [-857, -659, -460, -264]}, "b": {"300 K": [-722, -524, -326, -132], "600 K": [-786, -588, -390, -191], "900 K": [-825, -626, -428, -229]}, "c": {"300 K": [-758, -560, -363, -179], "600 K": [-838, -640, -441, -245], "900 K": [-868, -669, -471, -272]}}, "conductivity_over_relaxation_time_1e18_per_ohm_m_s": {"300 K": [0.0043, 0.043, 0.42, 3.8], "600 K": [0.0026, 0.026, 0.26, 2.4], "900 K": [0.0017, 0.017, 0.17, 1.6]}, "conductivity_over_relaxation_time_by_axis_1e18_per_ohm_m_s": {"a": {"300 K": [0.002, 0.02, 0.19, 1.6], "600 K": [0.0011, 0.011, 0.11, 0.96], "900 K": [0.00068, 0.0068, 0.067, 0.63]}, "b": {"300 K": [0.004, 0.04, 0.39, 3.3], "600 K": [0.0019, 0.019, 0.19, 1.6], "900 K": [0.001, 0.01, 0.1, 0.94]}, "c": {"300 K": [0.0069, 0.069, 0.69, 6.4], "600 K": [0.0048, 0.048, 0.48, 4.6], "900 K": [0.0033, 0.033, 0.33, 3.2]}}, "fermi_level_above_the_conduction_band_bottom_eV": {"300 K": [-0.16, -0.1, -0.04, 0.03], "600 K": [-0.39, -0.27, -0.15, -0.03], "900 K": [-0.65, -0.47, -0.29, -0.11]}, "conductivity_mass_in_electron_masses": {"300 K": [6.6, 6.6, 6.7, 7.5], "600 K": [11, 11, 11, 12], "900 K": [17, 17, 17, 18]}, "seebeck_mass_in_electron_masses": {"300 K": [6.8, 6.8, 6.8, 6.8], "600 K": [6.4, 6.4, 6.3, 6.2], "900 K": [5.6, 5.6, 5.6, 5.4]}, "highest_power_factor_over_relaxation_time_1e10_W_per_m_K2_s": {"300 K": 9.8, "600 K": 13, "900 K": 11}, "doping_at_that_power_factor_per_cm3": {"300 K": 1e+21, "600 K": 1e+21, "900 K": 1e+21}, "seebeck_coefficient_at_that_power_factor_microvolt_per_K": {"300 K": -164, "600 K": -230, "900 K": -263}, "gap_of_these_bands_eV": 5.77}, "structure": {"cell": {"a": 6.506, "b": 5.604, "c": 4.895}, "sites": [["Li", "2a", 0, 0.1857, 0], ["Li", "4b", 0.2459, 0.3394, 0.4987], ["Nb", "2a", 0, 0.8365, 0.5058], ["O", "2a", 0, 0.1538, 0.3986], ["O", "2a", 0, 0.8344, 0.8854], ["O", "4b", 0.2355, 0.6757, 0.3977]], "relaxed_in": "r²SCAN", "starting_structure": "a calculated one from the Open Quantum Materials Database"}, "ground_state": {"method": "r²SCAN", "program": "dft", "energy_above_hull_meV_per_atom": 21, "magnetic_order": "none"}, "notes_on_the_results": {"notes": ["The electrons are so heavy that they may hop rather than move in bands, which the calculation assumes.", "The bands have a gap of 5.77 eV, against a gap of 5.79 eV without spin–orbit coupling.", "Within 0.3 eV of their bottom, the conduction bands have minima at a point near k = (0.32, 0, 0) (2 valleys), at the zone-boundary point k = (0.5, 0, 0) (one valley, 0.04 eV higher), at a point near k = (0.22, 0, 0) (2 valleys, in one spin–orbit branch, 0.16 eV higher), at a point near k = (0.23, 0, 0) (2 valleys, in one spin–orbit branch, 0.18 eV higher) and further off at other points. Here k is in the reciprocal axes of the conventional cell. Valleys with a barrier of under 15 meV between them count as one. Where the coupling parts the spins, a valley that is named for a point may lie beside it.", "The highest power factor is sought among the dopings of 10¹⁷ to 10²¹ per cm³ that give the coefficient the carriers' own sign, and leave the Fermi level within 0.5 eV of the gap. At 600 and 900 K it is still rising at one of those limits.", "The remaining notes are on the crystal's structure and ground state.", "The crystal lies 21 meV per atom above another structure of this formula, a measured one (COD 2009724) in space group I-43m."]}, "run_times": {"this_property": ["r²SCAN+SOC single point with band energies, 2 runs (16 atoms, 48 k-points): 13 s (bands at 54 k-points) and 28 s (bands at 66 k-points) on 16 vCPUs (AMD EPYC).", "BoltzTraP2, band interpolation and Boltzmann transport (16 atoms, 36 bands, 80 irreducible k-points): 10 s on 4 vCPUs (Intel Xeon).", "BoltzTraP2, band interpolation and search for valleys (16 atoms, 36 bands, 80 irreducible k-points): 3 s on 4 vCPUs (Intel Xeon).", "Together these used 12 vCPU-minutes."]}}